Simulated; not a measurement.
{"fragment": "HCHO", "formula": "CH2O", "covered_by": "PF3*, 3 in the cell, or 2.9 a nm²", "face": "Ru(0001)", "about": "Part of a network of reactions for the thermal atomic layer deposition of Ru on itself. The slab was cut from the crystal at rev-vdW-DF2's lattice (a = 2.711, c = 4.276 Å), and is 6.4 Å thick, with its lowest 50% of atoms held. In rev-vdW-DF2's tests of this slab with Cl, CO and an adatom, a finer k-mesh than the energies' moved an energy of adsorption by up to 0.01 eV (0.5%), a wider cell (where the site was the same) by 0.01 eV (0.6%), and more held layers by 0.07 eV (3.3%), where the percentages are of those energies' mean size.", "method": "Plane-wave PAW DFT in our DFT code. rev-vdW-DF2 made the structures and vibrations, from starts that learned potentials proposed, and r²SCAN+rVV10, optB88-vdW and RPBE are single points on those structures. optB88-vdW is close kin to rev-vdW-DF2, so their agreement shows little. RPBE has no dispersion, so it binds large fragments too weakly, to the slab and to each other. A star marks what is adsorbed. Energies are electronic, with no zero-point energy unless they say so. PET-MAD ran with D3 dispersion. The slab is Ru64, with its lowest 32 atoms held, in a cell of 1.02 nm² by 22.5 Å, with a dipole correction. Its k-mesh is 2×2 shifted for structures and 3×3 shifted for energies, which are extrapolated from a Gaussian smearing of 0.2 eV. Each energy had a search for lower electronic states. rev-vdW-DF2's also tested for a magnet, and the other methods have spin only where it found one. In a bond or a structure the slab's atoms are marked (s) and the layer's (l), and z is from the slab's highest atom under the layer alone. Atoms count as bonded within 1.22 times the sum of their covalent radii plus 0.1 Å, and hollows of different stacking aren't told apart. Wavenumbers are with the slab held still, so by the reduced mass the stretch of a bond to one of its atoms is too low, by up to about half where that atom is much the lighter. The layer is held still too, so the stretch of a heavy atom's bond to one of its light atoms can be several times too low. The layer's copies are spectators, and whatever the equation names is added to them. Every structure has that same count, which stay whole on the slab but are arranged anew, and its energy is taken against the layer alone, as its own search arranged it, which needn't be the lowest way. What is added can squeeze the spectators into the rest of a small cell, which can cost more than on a wide face at this coverage. Only a metal atom that is added, bare or in a complex, may bond to spectators, and not if one of its ligands is their like. Any other bond to one counts as another species, and so as another step. Whether such a layer would form, or last at a process's temperature, isn't tested here.", "the_layer_alone_in_rev-vdW-DF2": {"copies_by_their_bonds": {"P to 1 Ru": 3}}, "known_errors": ["Against 9 binding energies of H, O and small molecules on Ru, Rh and Ir, derived from measurements, the mean absolute error was 0.33 eV (29% of the mean size) in rev-vdW-DF2, 0.49 (43%) in r²SCAN+rVV10, 0.33 (29%) in optB88-vdW and 0.29 (25%) in RPBE. In rev-vdW-DF2, all of them were too strong. RPBE's error is mostly that of NH₃ and two alkanes, which it binds too weakly or not at all. In rev-vdW-DF2, 7 differences between them of over 0.2 eV (0.61 on average) were 25% off, and 100% had the right sign. So rev-vdW-DF2 missed our pass mark (0.2 eV and 25%, with differences under 50% off and 85% right in sign). Trends between faces are barely tested. No measured case had a halogen, a precursor or a large ligand, or was on Mo or a compound.", "That check is of clean faces. Among spectators only two values were checked, water's binding among O on Ru and CO's barrier to burning among O on Rh (with 0.44 of a layer, against the measured 0.5), and the mean absolute error was 0.18 eV (20% of the mean size) in rev-vdW-DF2, 0.33 (37%) in r²SCAN+rVV10, 0.18 (21%) in optB88-vdW and 0.27 (30%) in RPBE. These are too few for a pass.", "A lower arrangement may exist. A fragment that is no step's reactant has seldom had such a start.", "Of 161 random states and tops on covered faces, a search twice as long from another seed found one lower by over 0.1 eV for 29 (18%), by 1.12 eV at most, and only a higher one for 25. It found one for 1 of the 2 that had none.", "In 14 random cases with no spin in the narrower cells, VASP's r²SCAN+rVV10 gave the saddles' heights over their two ends within 0.008 eV of this program's on average (1.0% of their mean size), and 0.04 eV at worst."], "search": "The learned potential PET-MAD relaxed 72 starts, and then 32 changes to the lowest. Another learned potential relaxed the lowest again. DFT relaxed 5 of the proposed structures.", "reaction": "HCHO(g) → HCHO*", "its_energy_eV": {"covered": {"rev-vdW-DF2": -1.43, "r²SCAN+rVV10": -1.64, "optB88-vdW": -1.41, "RPBE": -0.51, "range": "1.13 eV, 91% of their mean size (0.23 eV without RPBE)", "signs": "agree"}, "clean": {"rev-vdW-DF2": -1.39, "r²SCAN+rVV10": -1.61, "optB88-vdW": -1.36, "RPBE": -0.59}}, "rise_from_the_clean_face_eV": {"rev-vdW-DF2": -0.04, "r²SCAN+rVV10": -0.04, "optB88-vdW": -0.05, "RPBE": 0.07, "range": "0.12 eV, of values near zero (0.01 eV without RPBE)", "signs": "differ, but only by RPBE's"}, "in_rev-vdW-DF2": {"bonded": "C to 1 Ru; O to 2 Ru", "bonded_on_the_clean_face": "C to 1 Ru; O to 2 Ru", "bonds_to_the_slab_Å": {"C1–Ru(s)": [2.14], "O4–Ru(s)": [2.14, 2.14]}, "own_bonds_Å": {"C1–H2": 1.1, "C1–H3": 1.1, "C1–O4": 1.41}, "bader_charge_e": -0.54, "bader_charges_e": {"C1": 0.3, "H2": 0.05, "H3": 0.05, "O4": -0.95}, "work_function_eV": {"the_layer_alone": 5.68, "with_it": 5.55}, "wavenumbers_cm-1": "156 199 251 392 462 587 870 1087 1130 1401 2903 2977", "to_the_nearest_spectators_Å": ["H3–F(l) 2.54", "H2–F(l) 2.83", "O4–P(l) 3.66"], "structure_Å": "C1 0.00 0.00 1.89; H2 -0.70 0.66 2.43; H3 0.19 -0.94 2.44; O4 1.20 0.67 1.60; Ru(s) -0.75 -0.46 -0.06; Ru(s) 1.99 -0.39 -0.08; Ru(s) 0.66 1.87 -0.08; F(l) 2.44 -1.94 3.05; F(l) -3.37 1.44 2.94; P(l) 1.99 4.20 2.20"}, "run_times": ["a search for a fragment's layers with the learned potential PET-MAD (96 atoms): 1,696 s on 16 vCPUs (AMD EPYC).", "anneals by molecular dynamics, and relaxations with a learned potential, and not DFT (76 atoms): 89 s on one shared H100.", "relaxations with a learned potential, and not DFT, 2 runs (76 to 80 atoms): 1 to 2 s each on one shared H100.", "rev-vdW-DF2 relaxation of a slab in our DFT code, 9 runs (76 to 80 atoms): 53 to 701 s each on 16 vCPUs (AMD EPYC, Intel Xeon).", "rev-vdW-DF2 single point on a slab in our DFT code, with a search for lower electronic states, 4 runs (76 to 80 atoms): 54 to 248 s each on 16 vCPUs (AMD EPYC, Intel Xeon).", "a search for a fragment's poses with the learned potential PET-MAD (68 atoms): 86 s on 16 vCPUs (AMD EPYC).", "a search for a fragment's poses among spectators with the learned potential PET-MAD (80 atoms): 344 s on 16 vCPUs (AMD EPYC).", "r²SCAN+rVV10 single point on a slab in our DFT code, with a search for lower electronic states, 2 runs (76 to 80 atoms): 126 to 153 s each on 16 vCPUs (AMD EPYC).", "optB88-vdW single point on a slab in our DFT code, with a search for lower electronic states, 2 runs (76 to 80 atoms): 47 to 94 s each on 16 vCPUs (AMD EPYC, Intel Xeon).", "RPBE single point on a slab in our DFT code, with a search for lower electronic states, 2 runs (76 to 80 atoms): 32 to 46 s each on 16 vCPUs (AMD EPYC).", "rev-vdW-DF2 force constants of an adsorbate by finite differences in our DFT code (80 atoms): 362 s on 16 vCPUs (AMD EPYC)."]}